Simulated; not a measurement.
{"title": "First ligand exchange, on amorphous Si₃N₄ with 4.3 NH₂ and 4.3 NH per nm²: AlMe₃ monomer binds at N–H and loses Me as CH₄", "sort": "first ligand exchange", "process": "Steps of this sort occur in a precursor's half-cycle of atomic layer deposition. These molecules and this surface are one of many combinations that were calculated for comparison, and need not be a working process.", "equation": "N–H* + AlMe₃ → N–AlMe₂* + CH₄", "notation": "A star marks what is bound to the surface. Me is methyl. AlMe₃ arrives as a monomer. Such compounds can form dimers or chains, and the energies leave out what it takes to part those.", "surface": "amorphous Si₃N₄ with 4.3 NH₂ and 4.3 NH per nm²", "molecules": ["AlMe₃, trimethylaluminium (TMA)", "CH₄, methane"], "series": [{"series": "on several surfaces: AlMe₃ monomer binds at X–H and loses Me as CH₄", "what_changes": "the surface", "here": "amorphous Si₃N₄ with 4.3 NH₂ and 4.3 NH per nm²"}, {"series": "on amorphous Si₃N₄ with 4.3 NH₂ and 4.3 NH per nm²: MMe₃ binds at N–H and loses Me as CH₄", "what_changes": "the central atom M", "here": "Al (monomer)"}], "method": {"slab": "The slab was cut from a glass that learned NEP potentials quenched from the melt, and that r²SCAN+rVV10 relaxed to zero stress. Its lower part is held, and the cut bonds there are capped with H. The learned PET-MAD-S 1.6 annealed both the glass and the slab's top, and r²SCAN+rVV10 then chose among several forms. This is one patch of 1.2 nm² of one glass, whose sites differ from each other and from other patches'. Its top has tetrahedra that share an edge, which may be unusually reactive. For this record DFT relaxed all but the 39 held atoms of the slab's 105 (Si₃₁N₄₆H₂₈), in a periodic cell of 10.73 by 10.87 Å at 87° (1.16 nm²) that is 25 Å high. Any DFT that went into making the slab beforehand, as for its lattice constants, was done in our DFT code, another plane-wave PAW code.", "dft": "Plane-wave PAW DFT in VASP 6.6.1, with a cutoff of 500 eV, the Γ point alone, Gaussian smearing of 0.01 eV and a dipole correction. Each gas is one molecule in a box, at the same cutoff. The PAW datasets are VASP's Al, C_GW_new, H_GW, N_GW_new and Si, whose projectors are applied in real space on slabs. Structures were converged on r²SCAN+rVV10's own forces, to 0.03 eV/Å unless a doubt says otherwise, by our optimiser, in which a learned potential only chooses the next point. Each energy is then a single point from a fresh start, with its total moment held at a whole number. Where a closed shell on a slab had orbitals that polarise easily, or a narrow gap, a start with opposed moments was tried too, and a triplet if that won, if the gap was narrow or, in r²SCAN+rVV10, if one atom had filled and empty levels close together. A molecule with a small gap was tried at other total moments. Other methods began from r²SCAN+rVV10's moments, and on a slab kept an open shell's total. The lowest state is given, and that search can miss a lower one. The values in HSE06-D3(BJ), rev-vdW-DF2 and RPBE are such single points on r²SCAN+rVV10's structures, and not those methods' own minima or saddles. RPBE has no dispersion term, so can put a state that dispersion binds, as it does a large adsorbed molecule, far too high. Short launches in RPBE start each run, seed its spins, and print the charges of r²SCAN+rVV10's orbitals, which they then hold still. Their energies and forces, of which VASP can warn, aren't used.", "search": "Paths were searched with the potential PET-MAD (PET-MAD-S 1.6, learned from r²SCAN without spin), with D3(BJ) added. From 24 choices of reacting atoms it relaxed 205 poses with the bonds half made, tried to climb from 32 of them to saddles, and drove the bonds from 20 other starts, and found 47 paths, repeats included. The choices were of these sorts: at an NH₂ bonded to one Si, with that group's own hydrogen; at an NH bonded to two Si, with that group's own hydrogen; at an NH₂ bonded to one Si, with the proton of a neighbour, an NH₂ bonded to one Si; at an NH₂ bonded to one Si, with the proton of a neighbour, an NH bonded to two Si; at an NH bonded to two Si, with that group's own hydrogen, from a start that also touches an NH₂ bonded to one Si; at an NH₂ bonded to one Si, with that group's own hydrogen, from a start that also touches an NH bonded to two Si; at an NH₂ bonded to one Si, with that group's own hydrogen, from a start that also touches an NH₂ bonded to one Si. A second learned potential made 190 further searches for saddles and relaxed 200 poses of the adsorbed gas. 7 of the lowest paths were then tried in DFT. The record gives one that runs downhill from the gas if there is one, and otherwise the lowest, preferring those without side reactions. Each saddle has a negative curvature in DFT, and was followed down on both sides. A lower path, or another reaction altogether, may exist. Any barrier between the gas and the path's start wasn't searched for in DFT.", "zero_point_terms": "They are harmonic, from the vibrations of 15 atoms at and around the reacting bonds, with all the others held. Each is for r²SCAN+rVV10's own states, and needn't suit a method whose value is between others. None is given for a value whose free molecule isn't wholly among those atoms. DFT's are from central differences of 0.03 Å, which soften the turning of an X–H, so that a free H₂'s or HF's reads up to about 200i cm⁻¹. "}, "known_errors": ["This sort of step missed our check against measurements. Against 4 measured apparent activation energies, of silanes with silica's OH and of water with Al–CH₃, with zero-point terms added, r²SCAN+rVV10 was off by 0.27 eV on average (31% of their mean size), and too low in 2. On the same structures the error was 0.26 eV (30%) in HSE06-D3(BJ), 0.28 eV (33%) in rev-vdW-DF2, 0.48 eV (56%) in RPBE. Of 5 differences over 0.3 eV between those cases, r²SCAN+rVV10 had the right sign in 3, and was off by 0.45 eV (55%) on average. One reference was measured in supercritical CO₂, and one is our slope through two measured rates. No barrier of a metal precursor, or on a nitride, was checked. As a rough test of energies, one molecule's ligand exchanges in r²SCAN+rVV10 released this share of a whole cycle's measured heat, which includes the film's condensation: 72% for Al₂O₃. These checks, and any counts of repeated searches, are from calculations in our DFT code, another code. On our DFT code's structures for 81 cases, VASP's barriers and energies differed from that code's by a mean 0.016 eV in r²SCAN+rVV10 (1.4% of their mean size), by 0.009 eV or less in HSE06-D3(BJ) and RPBE (under 1%), and by 0.031 eV in rev-vdW-DF2 (3%). In the 38 quickest of 64 cases that were repeated whole, r²SCAN+rVV10's values differed by a median 0.013 eV (1%). But three of those searches ended with another path or site, and had values up to fourfold, or 1.5 eV, apart.", "In 97 random steps of this kind, searched with one potential, a second search with twice the tries found a path more than 0.1 eV lower, or one with no barrier, in 16, where barriers averaged 0.9 eV. Three slower ones hadn't ended, and neither search can find a mechanism that wasn't among its routes.", "In our DFT code, a finer k-mesh moved barriers and reaction energies by under 0.01 eV on average (under 1%), and by 0.17 eV at most.", "Energies are electronic ones, extrapolated to no smearing, with no zero-point, thermal or entropy terms and no spin–orbit coupling. They hold for this slab and coverage, and the slab's size wasn't varied for this case."], "reacting_bonds": {"site_and_mechanism": "at an NH₂ bonded to one Si, with the proton of a neighbour, an NH₂ bonded to one Si", "bonds_to_form": ["H104–C107", "Al106–N97"], "bonds_to_break": ["N103–H104", "Al106–C107"], "pairs_that_the_search_drew_together": ["H99–N103"], "bonds_free_to_break_or_stay": ["N97–H99"]}, "outcome": "Two saddles were found on the path.", "values": [{"quantity": "barrier", "definition": "The energy of saddle 2 less that of the path's start. It's the path's largest rise from a minimum to a later saddle.", "eV": {"r²SCAN+rVV10": 1.0, "HSE06-D3(BJ)": 1.1, "rev-vdW-DF2": 0.96, "RPBE": 0.94}, "agreement": "The slab's 3 methods with dispersion span 0.14 eV, or 14% of r²SCAN+rVV10's value.", "zero_point_term_to_add_eV": {"r²SCAN+rVV10": -0.13}}, {"quantity": "saddle's energy from the gas", "definition": "The energy of saddle 2 less that of the reactants apart. It's negative where the saddle lies below the gas's level.", "eV": {"r²SCAN+rVV10": -0.69, "HSE06-D3(BJ)": -0.69, "rev-vdW-DF2": -0.57, "RPBE": 0.58}, "agreement": "The slab's 3 methods with dispersion agree on the sign, and span 0.12 eV, or 17% of r²SCAN+rVV10's value. RPBE, without dispersion, has the opposite sign to r²SCAN+rVV10."}, {"quantity": "reverse barrier", "definition": "The energy of saddle 2 less that of the path's end. It's the largest such rise on the way back from the path's end.", "eV": {"r²SCAN+rVV10": 0.96, "HSE06-D3(BJ)": 1.05, "rev-vdW-DF2": 0.97, "RPBE": 1.05}, "agreement": "The slab's 3 methods with dispersion span 0.09 eV, or 9% of r²SCAN+rVV10's value.", "zero_point_term_to_add_eV": {"r²SCAN+rVV10": -0.07}}, {"quantity": "adsorption energy", "definition": "The energy of the path's start less that of the reactants apart. It's negative where the gas binds, before it reacts. Only places near the reacting sites were searched.", "eV": {"r²SCAN+rVV10": -1.69, "HSE06-D3(BJ)": -1.8, "rev-vdW-DF2": -1.52, "RPBE": -0.36}, "agreement": "The slab's 3 methods with dispersion agree on the sign, and span 0.28 eV, or 17% of r²SCAN+rVV10's value. RPBE, without dispersion, has the same sign as r²SCAN+rVV10."}, {"quantity": "reaction energy", "definition": "The energy of the products apart less that of the reactants apart. It's negative where the step releases energy. The surface after was relaxed from this path's end, and may not be in its lowest form.", "eV": {"r²SCAN+rVV10": -1.46, "HSE06-D3(BJ)": -1.53, "rev-vdW-DF2": -1.37, "RPBE": -0.65}, "agreement": "The slab's 3 methods with dispersion agree on the sign, and span 0.16 eV, or 11% of r²SCAN+rVV10's value. RPBE, without dispersion, has the same sign as r²SCAN+rVV10."}, {"quantity": "reaction energy to the lowest product found", "definition": "The same equation's energy, to the lowest product of a separate search over sites and conformers, which a learned potential proposed and DFT relaxed. No path to that product was calculated. This case's series take this value. Its route or site, before it relaxed: at an NH bonded to two Si, with that group's own hydrogen, from a start that also touches an NH₂ bonded to one Si. In it N67 is bonded to Si60, Si52 and Al106; N100 is bonded to H102, H101, Si64 and Al106; Al106 is bonded to N67, C107, C115 and N100.", "eV": {"r²SCAN+rVV10": -2.6, "HSE06-D3(BJ)": -2.64, "rev-vdW-DF2": -2.45, "RPBE": -1.67}, "agreement": "The slab's 3 methods with dispersion agree on the sign, and span 0.19 eV, or 7% of r²SCAN+rVV10's value. RPBE, without dispersion, has the same sign as r²SCAN+rVV10."}, {"quantity": "reaction energy before anything leaves", "definition": "The energy of the path's end less that of the reactants apart.", "eV": {"r²SCAN+rVV10": -1.65, "HSE06-D3(BJ)": -1.74, "rev-vdW-DF2": -1.54, "RPBE": -0.47}, "agreement": "The slab's 3 methods with dispersion agree on the sign, and span 0.20 eV, or 12% of r²SCAN+rVV10's value. RPBE, without dispersion, has the same sign as r²SCAN+rVV10."}, {"quantity": "desorption energy of what leaves", "definition": "The energy of the products apart less that of the path's end. It includes the surface's relaxation afterwards, and no barrier to it was searched for.", "eV": {"r²SCAN+rVV10": 0.2, "HSE06-D3(BJ)": 0.21, "rev-vdW-DF2": 0.17, "RPBE": -0.18}, "agreement": "The slab's 3 methods with dispersion agree on the sign, and span 0.04 eV, or 20% of r²SCAN+rVV10's value. RPBE, without dispersion, has the opposite sign to r²SCAN+rVV10.", "zero_point_term_to_add_eV": {"r²SCAN+rVV10": -0.05}}], "rate_constants": {"about": "log₁₀ of rates in s⁻¹ over one saddle at one site, by harmonic transition-state theory. Each takes its method's energies, and r²SCAN+rVV10's quantum vibrations of the atoms that the zero-point terms cover, with those under 50 cm⁻¹ raised to that. The spread is that of the methods with dispersion. It isn't the whole error, since tunnelling, other paths, anharmonic motion and the other atoms' entropy are left out. None is given where a barrier is too low for the theory, or from a molecule that the method binds by under 3kT. They haven't been checked against measurements, and aren't rates of growth or etching.", "tables": [{"of": "From the path's start over saddle 2. The molecule can desorb instead, so this doesn't rank gases by how readily they react.", "rates": [{"celsius": 100, "log10_per_second": {"r²SCAN+rVV10": 0.9, "HSE06-D3(BJ)": -0.5, "rev-vdW-DF2": 1.5, "RPBE": 1.7}, "spread_in_decades": 2.0}, {"celsius": 200, "log10_per_second": {"r²SCAN+rVV10": 3.4, "HSE06-D3(BJ)": 2.3, "rev-vdW-DF2": 3.9, "RPBE": 4.0}, "spread_in_decades": 1.6}, {"celsius": 300, "log10_per_second": {"r²SCAN+rVV10": 5.1, "HSE06-D3(BJ)": 4.2, "rev-vdW-DF2": 5.4, "RPBE": 5.6}, "spread_in_decades": 1.2}, {"celsius": 400, "log10_per_second": {"r²SCAN+rVV10": 6.2, "HSE06-D3(BJ)": 5.4, "rev-vdW-DF2": 6.5, "RPBE": 6.6}, "spread_in_decades": 1.1}]}, {"of": "Backwards from the path's end over saddle 2. The molecule can desorb instead, so this doesn't rank gases by how readily they react.", "rates": [{"celsius": 100, "log10_per_second": {"r²SCAN+rVV10": -0.8, "HSE06-D3(BJ)": -2.0, "rev-vdW-DF2": -0.9, "RPBE": null}, "spread_in_decades": 1.2}, {"celsius": 200, "log10_per_second": {"r²SCAN+rVV10": 1.6, "HSE06-D3(BJ)": 0.7, "rev-vdW-DF2": null, "RPBE": null}}, {"celsius": 300, "log10_per_second": {"r²SCAN+rVV10": null, "HSE06-D3(BJ)": 2.4, "rev-vdW-DF2": null, "RPBE": null}}]}]}, "notes": ["Where two minima follow each other on the path, the saddle between them wasn't located. They can differ in conformation or in bonding.", "HSE06-D3(BJ)'s exact exchange is on VASP's coarser grid (PRECFOCK = Fast). "], "states": {"about": "All of these are r²SCAN+rVV10's, unless a key names another method. An atom's number is its place in the cell, and a bonded neighbour is any atom within about 1.3 times the sum of the covalent radii, which at a saddle can be a mere contact. Energies count from the surface before the step, with any arriving gas far away. An imaginary wavenumber is from DFT's curvature along a direction that the optimiser's model gave, so its size is roughly a lower limit. Stiff vibrations are the harmonic ones above 1300 cm⁻¹, of the atoms around the reacting bonds alone. A slab's gap and edges are those of the whole thin slab at its k-points, surface states and underside included, so they aren't the material's own. Where a molecule has no bound empty level, its LUMO is a state of its box. The dipole is the whole cell's, and is positive where its positive end is on top. Bader's charges are left out where their basins were doubtful, and on a slab with covalent bonds between like atoms, where their signs can mislead. Hirshfeld's are on another scale, and are usually several times smaller. ", "in_order": [{"state": "the surface before the step", "is": "a minimum", "lengths_Å": {"N103–H104": 1.01, "H99–N103": 2.64, "N97–H99": 1.01}, "stiff_vibrations_per_cm": [1544, 1571, 3479, 3507, 3559, 3607], "bonded_neighbours_Å": {"N97": "H98 1.01, H99 1.01, Si63 1.72", "H99": "N97 1.01", "N103": "H105 1.01, H104 1.01, Si71 1.73", "H104": "N103 1.01"}, "hirshfeld_charges_e": {"N97": -0.31, "H99": 0.09, "N103": -0.29, "H104": 0.11}, "gap_eV": {"r²SCAN+rVV10": 3.74, "HSE06-D3(BJ)": 4.34}, "band_edges_from_the_vacuum_eV": {"r²SCAN+rVV10": {"highest_filled": -4.51, "lowest_empty": -0.78}, "HSE06-D3(BJ)": {"highest_filled": -5.17, "lowest_empty": -0.83}}, "dipole_e_Å": 0.49}, {"state": "the arriving gas", "is": "a molecule of AlC₃H₉", "lengths_Å": {"Al106–C107": 1.95}, "stiff_vibrations_per_cm": [1435, 1441, 3001, 3068, 3096], "bonded_neighbours_Å": {"Al106": "C111 1.95, C107 1.95, C115 1.95", "C107": "H110 1.09, H109 1.10, H108 1.10, Al106 1.95"}, "hirshfeld_charges_e": {"Al106": 0.58, "C107": -0.28}, "homo_lumo_gap_eV": {"r²SCAN+rVV10": 5.73, "HSE06-D3(BJ)": 6.39}}, {"state": "the path's start", "is": "a minimum", "energy_eV": -1.69, "lengths_Å": {"H104–C107": 2.35, "Al106–N97": 2.04, "N103–H104": 1.01, "Al106–C107": 1.99, "H99–N103": 2.82, "N97–H99": 1.02}, "bonded_neighbours_Å": {"N97": "H99 1.02, H98 1.03, Si63 1.81, Al106 2.04", "H99": "N97 1.02", "N103": "H104 1.01, H105 1.02, Si71 1.72", "H104": "N103 1.01", "Al106": "C115 1.98, C111 1.98, C107 1.99, N97 2.04", "C107": "H109 1.10, H110 1.10, H108 1.10, Al106 1.99"}, "hirshfeld_charges_e": {"N97": -0.22, "H99": 0.12, "N103": -0.28, "H104": 0.1, "Al106": 0.41, "C107": -0.27}, "gap_eV": {"r²SCAN+rVV10": 3.95, "HSE06-D3(BJ)": 4.77}, "dipole_e_Å": -0.12}, {"state": "saddle 1", "is": "a saddle", "energy_eV": -1.01, "lengths_Å": {"H104–C107": 2.33, "Al106–N97": 1.96, "N103–H104": 1.02, "Al106–C107": 2.01, "H99–N103": 1.22, "N97–H99": 1.47}, "angles_deg": {"N103–H104–C107": 127, "Al106–C107–H104": 98, "C107–Al106–N97": 108, "H99–N97–Al106": 96}, "imaginary_wavenumber_per_cm": 752, "bonded_neighbours_Å": {"N97": "H98 1.02, Si63 1.74, Al106 1.96", "H99": "N103 1.22", "N103": "H105 1.01, H104 1.02, H99 1.22, Si71 1.80", "H104": "N103 1.02", "Al106": "N97 1.96, C111 1.99, C115 1.99, C107 2.01", "C107": "H108 1.10, H110 1.10, H109 1.10, Al106 2.01"}, "hirshfeld_charges_e": {"N97": -0.31, "H99": 0.09, "N103": -0.16, "H104": 0.13, "Al106": 0.39, "C107": -0.28}, "gap_eV": {"r²SCAN+rVV10": 3.9, "HSE06-D3(BJ)": 4.71}, "dipole_e_Å": -0.13}, {"state": "intermediate 1", "is": "a minimum", "energy_eV": -1.06, "lengths_Å": {"H104–C107": 2.4, "Al106–N97": 1.93, "N103–H104": 1.02, "Al106–C107": 2.02, "H99–N103": 1.07, "N97–H99": 1.88}}, {"state": "intermediate 2", "is": "a minimum", "energy_eV": -1.06, "lengths_Å": {"H104–C107": 2.12, "Al106–N97": 1.9, "N103–H104": 1.03, "Al106–C107": 2.03, "H99–N103": 1.06, "N97–H99": 3.12}}, {"state": "saddle 2", "is": "a saddle", "energy_eV": -0.69, "lengths_Å": {"H104–C107": 1.41, "Al106–N97": 1.86, "N103–H104": 1.32, "Al106–C107": 2.18, "H99–N103": 1.02, "N97–H99": 2.92}, "angles_deg": {"N103–H104–C107": 156, "Al106–C107–H104": 77, "C107–Al106–N97": 115, "H99–N97–Al106": 90}, "imaginary_wavenumber_per_cm": 1109, "bonded_neighbours_Å": {"N97": "H98 1.02, Si63 1.70, Al106 1.86", "H99": "N103 1.02", "N103": "H99 1.02, H105 1.02, H104 1.32, Si71 1.79", "H104": "N103 1.32", "Al106": "N97 1.86, C111 1.97, C115 1.99, C107 2.18", "C107": "H110 1.10, H109 1.10, H108 1.10, Al106 2.18"}, "hirshfeld_charges_e": {"N97": -0.38, "H99": 0.12, "N103": -0.18, "H104": 0.07, "Al106": 0.42, "C107": -0.21}, "gap_eV": {"r²SCAN+rVV10": 3.86, "HSE06-D3(BJ)": 4.58}, "dipole_e_Å": 0.1}, {"state": "the path's end", "is": "a minimum", "energy_eV": -1.65, "lengths_Å": {"H104–C107": 1.09, "Al106–N97": 1.78, "N103–H104": 3.04, "Al106–C107": 3.77, "H99–N103": 1.02, "N97–H99": 4.31}, "bonded_neighbours_Å": {"N97": "H98 1.02, Si63 1.72, Al106 1.78", "H99": "N103 1.02", "N103": "H105 1.01, H99 1.02, Si71 1.73", "H104": "C107 1.09", "Al106": "N97 1.78, C115 1.94, C111 1.96", "C107": "H108 1.09, H109 1.09, H110 1.09, H104 1.09"}, "hirshfeld_charges_e": {"N97": -0.38, "H99": 0.11, "N103": -0.28, "H104": 0.04, "Al106": 0.53, "C107": -0.15}, "gap_eV": {"r²SCAN+rVV10": 3.73, "HSE06-D3(BJ)": 4.36}, "dipole_e_Å": 0.42}, {"state": "the surface after the step", "is": "a minimum", "lengths_Å": {"Al106–N97": 1.78, "H99–N103": 1.01, "N97–H99": 4.29}, "stiff_vibrations_per_cm": [1563, 3482, 3501, 3571], "bonded_neighbours_Å": {"N97": "H98 1.02, Si63 1.72, Al106 1.78", "H99": "N103 1.01", "N103": "H105 1.01, H99 1.01, Si71 1.73", "Al106": "N97 1.78, C115 1.95, C111 1.96"}, "hirshfeld_charges_e": {"N97": -0.38, "H99": 0.11, "N103": -0.28, "Al106": 0.53}, "gap_eV": {"r²SCAN+rVV10": 3.72, "HSE06-D3(BJ)": 4.36}, "band_edges_from_the_vacuum_eV": {"r²SCAN+rVV10": {"highest_filled": -4.65, "lowest_empty": -0.93}, "HSE06-D3(BJ)": {"highest_filled": -5.27, "lowest_empty": -0.91}}, "dipole_e_Å": 0.39}, {"state": "the leaving gas", "is": "a molecule of CH₄", "lengths_Å": {"H104–C107": 1.09}, "bonded_neighbours_Å": {"H104": "C107 1.09", "C107": "H110 1.09, H108 1.09, H104 1.09, H109 1.09"}, "hirshfeld_charges_e": {"H104": 0.04, "C107": -0.16}, "homo_lumo_gap_eV": {"r²SCAN+rVV10": 9.67, "HSE06-D3(BJ)": 10.15}}]}, "structures": {"about": "Positions in Å of the reacting groups and the atoms that hold them, with the vacuum along +z. The slab is periodic in its plane, so two bonded atoms may be printed a cell apart. The minima and saddles are r²SCAN+rVV10's.", "the path's start": "Si63 1.45 4.24 12.34; Si71 1.26 1.40 13.22; N97 1.46 5.02 13.98; H98 1.27 6.01 13.82; H99 0.65 4.68 14.49; N103 0.73 1.87 14.80; H104 1.48 1.97 15.47; H105 0.03 1.24 15.19; Al106 2.86 5.02 15.46; C107 3.42 3.19 15.99; H108 4.42 3.26 16.46; H109 3.51 2.45 15.19; H110 2.79 2.74 16.77; C111 1.77 5.96 16.83; H112 0.83 5.44 17.06; H113 1.49 6.99 16.54; H114 2.30 6.06 17.78; C115 4.41 6.06 14.81; H116 5.15 6.04 15.62; H117 4.89 5.65 13.92; H118 4.17 7.11 14.61", "saddle 1": "Si63 1.45 4.24 12.41; Si71 1.30 1.40 13.13; N97 1.36 4.60 14.11; H98 0.65 5.31 14.31; H99 1.00 3.25 14.59; N103 0.90 2.05 14.76; H104 1.63 1.82 15.44; H105 0.00 1.77 15.13; Al106 2.77 4.91 15.43; C107 3.46 3.13 16.07; H108 4.43 3.28 16.56; H109 3.62 2.36 15.30; H110 2.83 2.67 16.85; C111 1.75 5.87 16.85; H112 0.86 5.33 17.18; H113 1.41 6.87 16.55; H114 2.36 6.03 17.75; C115 4.32 5.97 14.76; H116 5.06 5.98 15.57; H117 4.81 5.56 13.87; H118 4.05 7.01 14.54", "saddle 2": "Si63 1.43 4.26 12.42; Si71 1.30 1.39 13.17; N97 1.29 4.76 14.04; H98 0.67 5.56 14.15; H99 0.09 2.28 15.01; N103 0.96 1.76 14.88; H104 1.95 2.49 15.36; H105 0.91 0.90 15.43; Al106 2.53 4.72 15.43; C107 3.17 2.73 16.03; H108 3.97 3.41 16.35; H109 3.69 1.96 15.44; H110 2.83 2.27 16.96; C111 1.66 5.36 17.08; H112 0.77 4.77 17.34; H113 1.32 6.40 16.99; H114 2.32 5.33 17.96; C115 4.23 5.65 14.97; H116 4.99 5.60 15.77; H117 4.70 5.29 14.04; H118 4.00 6.71 14.81", "the path's end": "Si63 1.43 4.27 12.42; Si71 1.27 1.41 13.23; N97 1.30 5.03 13.97; H98 0.34 5.06 14.28; H99 0.04 1.09 15.16; N103 0.71 1.77 14.82; H104 3.38 3.15 15.30; H105 1.45 1.85 15.51; Al106 2.35 6.03 15.00; C107 3.69 2.75 16.27; H108 4.64 3.18 16.58; H109 3.80 1.66 16.18; H110 2.93 2.98 17.02; C111 1.49 6.87 16.55; H112 0.40 6.92 16.49; H113 1.86 7.88 16.74; H114 1.73 6.29 17.45; C115 4.29 6.13 14.84; H116 4.80 5.67 15.69; H117 4.67 5.70 13.91; H118 4.54 7.20 14.84"}, "run_times": ["search for the step's paths with the learned potential PET-MAD and D3(BJ) (118 atoms): 7,420 s on 16 vCPUs (AMD EPYC).", "first guesses at the step's saddles with the learned potential PET-MAD and D3(BJ) (118 atoms): 756 s on 16 vCPUs (AMD EPYC).", "searches for saddles and their ends with a learned potential, and not DFT, 3 runs (118 atoms): 38 to 174 s each on one shared H100.", "turning groups about their bonds, with no energies: 3 s on 4 vCPUs (AMD EPYC).", "relaxations with a learned potential, and not DFT, 2 runs (113 to 118 atoms): 43 to 61 s each on one shared H100.", "checks of the proposed structures with the learned potential PET-MAD and D3(BJ), 2 runs (118 atoms): 62 to 402 s each on 8 vCPUs (AMD EPYC, Intel Xeon).", "r²SCAN+rVV10 relaxation in VASP, with the learned potential PET-MAD choosing the steps, 10 runs (105 to 118 atoms): 187 to 562 s each on 32 vCPUs (AMD EPYC, Intel Xeon).", "r²SCAN+rVV10 single point in VASP, after a rough start in RPBE, 16 runs (105 to 118 atoms): 165 to 316 s each on 32 vCPUs (AMD EPYC, Intel Xeon).", "r²SCAN+rVV10 relaxation of a molecule in VASP, with the learned potential PET-MAD choosing the steps, 3 runs (5 to 13 atoms): 85 to 1,055 s each on 8 vCPUs (AMD EPYC, Intel Xeon).", "r²SCAN+rVV10 single point of a molecule in VASP, after a rough start in RPBE, 3 runs (5 to 13 atoms): 86 to 161 s each on 8 vCPUs (AMD EPYC, Intel Xeon).", "r²SCAN+rVV10 search for saddles and their ends in VASP, with the learned potential PET-MAD choosing the steps, 3 runs (118 atoms): 2,479 to 7,396 s each on 32 vCPUs (AMD EPYC).", "search for the lowest product with the learned potential PET-MAD and D3(BJ) (118 atoms): 564 s on 16 vCPUs (AMD EPYC).", "rev-vdW-DF2 single point in VASP, after a rough start in RPBE, 7 runs (105 to 118 atoms): 116 to 203 s each on 16 vCPUs (AMD EPYC, Intel Xeon).", "RPBE single point in VASP, after a rough start in RPBE, 7 runs (105 to 118 atoms): 93 to 183 s each on 16 vCPUs (AMD EPYC, Intel Xeon).", "HSE06-D3(BJ) single point in VASP, after a rough start in RPBE, 7 runs (105 to 118 atoms): 177 to 624 s each on 32 vCPUs (AMD EPYC, Intel Xeon).", "rev-vdW-DF2 single point of a molecule in VASP, after a rough start in RPBE, 2 runs (5 to 13 atoms): 45 to 67 s each on 8 vCPUs (AMD EPYC).", "RPBE single point of a molecule in VASP, after a rough start in RPBE, 2 runs (5 to 13 atoms): 27 to 40 s each on 8 vCPUs (AMD EPYC).", "HSE06-D3(BJ) single point of a molecule in VASP, after a rough start in RPBE, 2 runs (5 to 13 atoms): 24 to 89 s each on 8 vCPUs (AMD EPYC).", "r²SCAN+rVV10 force constants by finite differences in VASP, 6 runs (105 to 118 atoms): 2,091 to 8,475 s each on 32 vCPUs (AMD EPYC, Intel Xeon).", "r²SCAN+rVV10 force constants by finite differences in VASP, 2 runs (5 to 13 atoms): 713 to 1,793 s each on 8 vCPUs (AMD EPYC, Intel Xeon)."]}